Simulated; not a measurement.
{"formula": "BiSc2RuO8", "space_group": "Cmmm", "property": "Mössbauer parameters", "of": {"nucleus": "99Ru"}, "method": {"name": "r²SCAN", "program": "dft", "known_error": "In our tests its isomer shifts missed 11 measured ones by 0.06 mm/s on average, of a range of 1.9."}, "notes": ["The parameters are for atoms at rest. Velocities are for the γ ray of 89.4 keV. The coupling is eQVzz, for the excited level's tabulated quadrupole moment Q of +231 mb (Stone, IAEA, INDC(NDS)-0833, 2021).", "The hyperfine field rests on the calculated magnetic order, leaves out its orbital and dipolar parts, which can be as large, and isn't given as a value. In our tests on two oxides, with parallel spins, it was 0.9 and 2.9 times the measured one.", "The isomer shift is against Ru metal, from the density at the nucleus by a straight line that is fitted to the measured shifts of 11 sites. Four of those are complex ions, which we calculated in salts of our own choice. We haven't compared this nucleus's calculated couplings with measured ones.", "Spin–orbit coupling is left out, which can move the gradients at and beside Bi. In our tests it moved some heavy elements' by next to nothing, and Bi's in Bi₂Se₃ by over half.", "The gradients are those of the magnetic state, whose order, uneven filling of the orbitals or slight distortion can give a site a gradient or an asymmetry that the structure's symmetry forbids.", "The gradient at Ru depends on how its open d shell is filled, which spin–orbit coupling, left out here, can change. In our tests on four salts of Fe with nearly degenerate d orbitals, the splittings were mostly 1.6 to 3 times too large.", "The remaining notes are on the crystal's structure and ground state.", "The magnetic orders were compared without spin–orbit coupling, which is strong on Ru, and can change which is lowest.", "r²SCAN can choose the wrong magnetic order, or give one to a crystal that really has none."], "caution": "The crystal's structure or ground state is in some doubt; see the notes after the results.", "values": {"sites": {"Ru": {"isomer_shift_mm_per_s": 0.13, "quadrupole_coupling_mm_per_s": -1.34, "Vzz_1e21_V_per_m2": -17.3, "asymmetry": 0.23, "Vzz_axis": "along c", "contact_hyperfine_field_T": null}}}, "structure": {"cell": {"a": 6.676, "b": 6.806, "c": 6.426}, "sites": [["Bi", "2a", 0, 0, 0], ["Sc", "4l", 0, 0.5, 0.2516], ["Ru", "2d", 0, 0, 0.5], ["O", "4g", 0.3123, 0, 0], ["O", "4h", 0.2811, 0, 0.5], ["O", "8n", 0, 0.1908, 0.2702]], "relaxed_in": "r²SCAN", "starting_structure": "a calculated one from the Alexandria database"}, "ground_state": {"method": "r²SCAN", "program": "dft", "energy_above_hull_meV_per_atom": 37, "magnetic_order": "antiferromagnetic"}, "notes_on_the_results": {"notes": ["At Ru the calculation gives a contact hyperfine field of size 20.2 T.", "By Löwdin's projections, Ru's d orbitals hold 6.00 electrons, and dxy + dx²−y² − (dxz + dyz)/2 − dz² is −0.39, with z along the axis of Vzz. These counts move charge from anions to cations, so they compare only between sites with like neighbours, and to about 0.03 electron. A positive imbalance makes Vzz more positive, but uneven p orbitals, which aren't counted, often outweigh it.", "The remaining notes are on the crystal's structure and ground state.", "Without a U, the gap in r²SCAN of a compound with moments on an open d shell can be several times too narrow."]}, "run_times": {"this_property": ["r²SCAN single point with electric field gradients (24 atoms, 384 k-points, spin-polarised): 53 s on 16 vCPUs (AMD EPYC).", "r²SCAN single point (24 atoms, 384 k-points, spin-polarised): 62 s on 16 vCPUs (AMD EPYC).", "Together these used 31 vCPU-minutes."]}}